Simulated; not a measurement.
{"formula": "La6NiPt2", "space_group": "P2_1/c", "property": "electric field gradients and quadrupole couplings", "method": {"name": "r²SCAN", "program": "our DFT code", "known_error": "These runs use our DFT code's usual PAW data, as the ground state did."}, "notes": ["The gradients are for atoms at rest. Vzz is the tensor's principal value of largest size. A coupling is the size of eQVzz/h, for the isotope's tabulated quadrupole moment Q (Stone, IAEA, INDC(NDS)-0833, 2021). A site's number counts its element's sites in the structure's order.", "Spin–orbit coupling is left out, which can move the gradients at and beside Pt. In our tests it moved some heavy elements' by next to nothing, and Bi's in Bi₂Se₃ by over half.", "At La1, La2, La3 and Ni, a coarser mesh of k-points may change the gradient by up to a quarter, or by 0.04 × 10²¹ V/m² where it is small.", "We haven't compared a gradient at Pt with measurement, so the known error doesn't cover it.", "The gradients are those of the magnetic state, whose order, uneven filling of the orbitals or slight distortion can give a site a gradient or an asymmetry that the structure's symmetry forbids. Where it makes a site's atoms differ, the largest is given. An NQR line leaves out the hyperfine field of that order, which would split it."], "caution": "Some of these results are doubtful; see the notes after them.", "structure": {"cell": {"a": 6.938, "b": 7.466, "c": 12.269, "beta": 119.97}, "sites": [["La", "4e", 0.0979, 0.0435, 0.254], ["La", "4e", 0.2548, 0.6722, 0.0777], ["La", "4e", 0.3797, 0.1772, 0.0656], ["Ni", "2a", 0, 0, 0], ["Pt", "4e", 0.3279, 0.1161, 0.7755]], "relaxed_in": "r²SCAN", "starting_structure": "a calculated one from the Alexandria database"}, "values": {"sites": {"La1": {"Vzz_1e21_V_per_m2": -7.82, "asymmetry": 0.56, "isotope": "139La", "quadrupole_coupling_size_MHz": 39.0, "highest_NQR_line_MHz": 8.07}, "La2": {"Vzz_1e21_V_per_m2": 6.13, "asymmetry": 0.42, "isotope": "139La", "quadrupole_coupling_size_MHz": 30.5, "highest_NQR_line_MHz": 6.42}, "La3": {"Vzz_1e21_V_per_m2": 6.33, "asymmetry": 0.95, "isotope": "139La", "quadrupole_coupling_size_MHz": 31.5, "highest_NQR_line_MHz": 6.1}, "Ni": {"Vzz_1e21_V_per_m2": 5.76, "asymmetry": 0.15, "isotope": "61Ni", "quadrupole_coupling_size_MHz": 22.6, "highest_NQR_line_MHz": 11.3}, "Pt": {"Vzz_1e21_V_per_m2": -20.1, "asymmetry": 0.74, "Vzz_axis": "at 81° to its shortest bond (to La)"}}}, "ground_state": {"method": "r²SCAN", "program": "our DFT code", "energy_above_hull_meV_per_atom": 39, "magnetic_order": "ferromagnetic", "kind_of_order_is_decided_in_this_method": false}, "notes_on_the_results": {"notes": ["By Löwdin's projections in our DFT code, Pt's d orbitals hold 8.96 electrons, and dxy + dx²−y² − (dxz + dyz)/2 − dz² is −0.04, with z along the axis of Vzz. These counts move charge from anions to cations, so they compare only between sites with like neighbours, and to about 0.03 electron. A positive imbalance makes Vzz more positive, but uneven p orbitals, which aren't counted, often outweigh it.", "The gradient at Pt is what is left of large parts that cancel.", "The gradient at Ni is less sure than the known error says. In our repeats of gradients over 0.3 × 10²¹ V/m² that passed our other checks, our DFT code's and VASP's sizes differed by over a quarter at 17 of 48 sites of Ni, against 4% of the sites of most other elements.", "Where the asymmetry is near 1, Vzz's sign and axis say little.", "The remaining notes are on the crystal's structure and ground state.", "The magnetic order is undecided, since the lowest states are too close to rank with confidence. DFT often gives a metal weak moments that the real one lacks, so this one's may not be real."]}, "run_times": {"this_property": ["Our DFT code, r²SCAN single point with electric field gradients (18 atoms, 360 k-points, spin-polarised): 7.5 min on 16 vCPUs (Intel Xeon).", "Our DFT code, r²SCAN single point with electric field gradients on a coarser k-mesh as a check (18 atoms, 168 k-points, spin-polarised): 5.8 min on 16 vCPUs (Intel Xeon).", "Our DFT code, r²SCAN single point (18 atoms, 168 k-points, spin-polarised): 2.2 min on 16 vCPUs (AMD EPYC).", "Together these used 4.2 vCPU-hours."]}}